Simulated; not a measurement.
{"material": "amorphous Lu₀.₅Zr₀.₅O₁.₅N₀.₁₇ on Ge", "family": "amorphous insulators on silicon, germanium and other cubic channels", "design": {"channel": "Ge", "host": "Zr", "guest": "Lu", "share": 0.5, "nitrogen": 0.1}, "what": "band alignment of amorphous Lu₀.₅Zr₀.₅O₁.₅N₀.₁₇ and Ge(001), as the mean of 10 stacks", "method": "A stack is periodic, with two abrupt interfaces on Ge(001), and has no native oxide, interlayer, hydrogen or fixed charge. The insulator has just enough extra anions to take the electrons of the faces' cut bonds. The insulator was melted and quenched between the faces by the learned potential PET-MAD, with every mass set to 25 u, under restraints that keep the channel whole, its back bonds free of anions, the anions apart and the film unpolarised. Then r²SCAN relaxed it for up to about eight steps at one k-point, with the channel's inner planes held, and lined up the two sides by the potentials at their atoms. The insulator's edges are medians over 6 cells of the glass alone, which PET-MAD quenched and r²SCAN relaxed. They are from PBE0 with 1/ε∞ of exact exchange, in one snapshot of PET-MAD's zero-point and 300 K vibrations. The channel's edges are HSE06's at r²SCAN's lattice, with the valence edge raised as spin–orbit coupling raises r²SCAN's. The code is our DFT code, but for the channel's lattice and spin–orbit shift and the glass's ε∞, which are VASP's. The optical permittivity is from r²SCAN in VASP.", "check_against_measurements": {"summary": "This method failed its check, against internal photoemission from one group on 12 channels and photoemission from seven groups on silicon. Between channels, a change in the insulator's conduction edge over the channel's valence edge was 0.68 eV off (root mean square), where 0.5 was allowed and predicting no change gives 0.70. A change of insulator was 0.69 eV off for electrons, against 0.64, and 0.87 for holes, against 0.92. Without silica, both were about twice as far off as predicting no change. Against internal photoemission, the conduction edges of insulators other than silica lay 0.5 eV too low on silicon, on average, and 0.5 eV too high on germanium. Barriers for holes were 0.7 eV too high on average, and Al₂O₃'s and HfO₂'s on silicon 0.9 to 2.3 eV too high. Nine of the alloy channels weren't compared, SiGe among them. The channel's gap, which the barrier for electrons subtracts, is unchecked, as are the density, the permittivity and the bonds.", "properties": {}}, "caveats": ["The potential feels no long-range field, and it sets where the ions near the interface end up, and so the interface's dipole. Melting eight pairs again in r²SCAN moved their mean barriers by up to 0.7 eV, and the standard errors leave that out.", "A stack has a gap if r²SCAN gives it over 0.3 eV at its one k-point. The others are averaged in, and the mean is unsound if they are the majority.", "By our own rule, a cell is partly crystallised if its cations' strongest Bragg peak is over half a perfect crystal's. Glassy ones have 0.15 to 0.4 of it, and some lie between.", "The hybrid's gaps of these glasses can miss those of real films by about 2 eV either way. Silica's is 9.9 eV against a measured 8.9 (Afanas'ev and Stesmans, 2000)."], "percent_of_stacks_with_a_gap": 70.0, "channel_gap_ev": 0.618, "values": {"electron_barrier_ev": 2.178, "hole_barrier_ev": 2.026, "insulator_gap_ev": 4.822, "density_g_cm3": 7.41, "optical_permittivity": 4.453}, "standard_errors_of_sampling": {"electron_barrier_ev": 0.147, "hole_barrier_ev": 0.132, "insulator_gap_ev": 0.147, "density_g_cm3": 0.105, "optical_permittivity": 0.05}, "standard_deviation_between_stacks_ev": 0.335, "with_the_glass_edges_from": {"r2scan": {"electron_barrier_ev": 1.657, "hole_barrier_ev": 1.256}, "hse06": {"electron_barrier_ev": 1.952, "hole_barrier_ev": 1.866}, "dielectric_dependent_pbe0_at_rest": {"electron_barrier_ev": 2.231, "hole_barrier_ev": 2.132}}, "partly_crystallised_but_counted_with_the_rest": {"stacks": "0 of 10", "cells_of_the_glass": "2 of 6"}, "definitions": "The barrier for holes is the channel's valence edge less the insulator's, and that for electrons is the insulator's conduction edge less the channel's. By our own rule, the glass's valence edge passes over one filled level for every 20 anions, which in oxides usually puts it 0.2 to 0.7 eV under the highest, and with nitrogen can put it further. Its conduction edge passes over up to as many empty levels that are spread over fewer than ten atoms.", "run_times": ["r²SCAN and HSE06 on the channel's crystal in our DFT code (8 atoms): 44 s on 16 vCPUs (Intel Xeon).", "melt, quench and vibrations of the glass with PET-MAD, 6 runs (101 atoms): 2,057 to 2,162 s each on 4 vCPUs (AMD EPYC).", "r²SCAN relaxation of the glass in our DFT code, 6 runs (101 atoms): 250 to 1,208 s each on 16 vCPUs (AMD EPYC, Intel Xeon).", "levels of the glass in our DFT code, once with HSE06 and twice with dielectric-dependent PBE0, 6 runs (101 atoms): 399 to 893 s each on 16 vCPUs (AMD EPYC, Intel Xeon).", "melt and quench of the insulator on the channel with PET-MAD, 10 runs (226 atoms): 784 to 1,295 s each on 16 vCPUs (AMD EPYC, Intel Xeon).", "r²SCAN relaxation of the stack in our DFT code, 10 runs (226 atoms): 299 to 647 s each on 16 vCPUs (AMD EPYC)."]}